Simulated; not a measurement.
{"formula": "Tm2Ni12P7", "space_group": "P-6", "property": "vacancy", "of": {"defect": "Ni vacancy", "site": ["Ni", "3k", 0.5448, 0.1173, 0.5], "charge": 0}, "method": {"name": "r²SCAN supercell, relaxed in a fixed cell", "program": "our DFT code", "known_error": "In 25 pure metals the vacancy's energy was 0.3 eV from the measured one on average and up to 1.1 eV off; no alloy or metallic compound was checked, and of magnetic compounds only two oxides, whose O vacancies were 0.3 and 0.9 eV too high."}, "notes": ["It is in a supercell of 63 atoms that repeats every 9.7 Å.", "The 4f electrons of Tm are held in the core, so their moments are left out, and their number can't change beside a vacancy.", "In the compound the chemical potential of Ni is at most its element's, and wherever it is lower, the vacancy costs less by as much.", "An element's sites are numbered in the order in which the structure lists them.", "The remaining notes are on the crystal's structure and ground state.", "Tm is calculated as trivalent, with its 4f electrons held in the core, so their moment and levels are left out. Its PAW file is pslibrary's, regenerated with an added f projector that was set by agreement with VASP."], "values": {"formation_energy_with_its_atom_put_in_its_element_eV": 0.6, "the_same_with_no_atom_moved_eV": 0.64, "element_as": "ferromagnetic fcc Ni (space group Fm-3m)", "change_of_net_moment_without_4f_moments_muB": 0.0}, "structure": {"cell": {"a": 8.953, "c": 3.641}, "sites": [["Tm", "1a", 0, 0, 0], ["Tm", "1d", "1/3", "2/3", 0.5], ["Ni", "3j", 0.1009, 0.3955, 0], ["Ni", "3j", 0.3919, 0.2109, 0], ["Ni", "3k", 0.0483, 0.7654, 0.5], ["Ni", "3k", 0.5448, 0.1173, 0.5], ["P", "1e", "2/3", "1/3", 0], ["P", "3j", 0.0752, 0.6286, 0], ["P", "3k", 0.2609, 0.0389, 0.5]], "relaxed_in": "r²SCAN", "starting_structure": "a calculated one from the Materials Project"}, "ground_state": {"method": "r²SCAN", "program": "our DFT code", "energy_above_hull_meV_per_atom": 0, "magnetic_order_without_4f_moments": "none"}, "notes_on_the_results": {"notes": ["Of the sites that DFT relaxed, the cheapest is Ni4.", "Relaxing moves the nearest atoms: 5 P by under 0.01 Å on average; 5 Ni by under 0.01 Å on average.", "A learned potential (PET-OMat) gave DFT its first guesses, and found no other low minimum by pushing the atoms around this vacancy. Also relaxed: Ni2, 0.31 eV higher (its largest move is Ni's 0.16 Å); Ni1, 0.48 eV higher (its largest move is Ni's 0.12 Å); Ni3, 0.58 eV higher (its largest move is Ni's 0.20 Å). That comparison is only on the relaxation's coarser k-points."]}, "run_times": {"this_property": ["The learned potential PET-OMat, relaxations of a supercell with a vacancy (62 atoms, 4 defect positions): 46 s on 16 vCPUs (AMD EPYC).", "Our DFT code, r²SCAN relaxation in a fixed cell, 5 runs (3×3×3 k-mesh, 4 steps): from 78 s to 89 s (both of those: 62 atoms) on 16 vCPUs (AMD EPYC), summing to 6.9 min.", "Our DFT code, r²SCAN single point, 14 runs: from 45 s (21 atoms, 648 k-points) to 8.3 min (62 atoms, 6×6×6 k-mesh) on 16 vCPUs (AMD EPYC), summing to 33 min.", "Our DFT code, r²SCAN single point (21 atoms, 81 k-points): 34 s on 4 vCPUs (AMD EPYC).", "Together these used 11 vCPU-hours.", "Its runs, timed or not, include those on the perfect crystal, but not any shared ones behind its element's energy."]}}